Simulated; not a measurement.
{"formula": "K3Mg2NiF9", "space_group": "P-3m1", "property": "electric field gradients and quadrupole couplings", "method": {"name": "r²SCAN+U (U = 2.4 eV on Ni)", "program": "dft", "known_error": "In our tests on 74 crystals, none a known magnet or with a U, 83 quadrupole couplings lay typically 10% from the measured ones, but small ones can be far off, and in four salts with nearly degenerate d orbitals Fe's Mössbauer splittings were mostly 1.6 to 3 times too large."}, "notes": ["The gradients are for atoms at rest. Vzz is the tensor's principal value of largest size. A coupling is the size of eQVzz/h, for the isotope's tabulated quadrupole moment Q (Stone, IAEA, INDC(NDS)-0833, 2021). A site's number counts its element's sites in the structure's order.", "The gradients are those of the magnetic state, whose order, uneven filling of the orbitals or slight distortion can give a site a gradient or an asymmetry that the structure's symmetry forbids. Where it makes a site's atoms differ, the largest is given. An NQR line leaves out the hyperfine field of that order, which would split it.", "The remaining notes are on the crystal's structure and ground state.", "In our tests on five chlorides and bromides, the gap in r²SCAN with a U was up to 1.5 eV too narrow. We have tested no fluoride, whose gap may be several eV too narrow.", "r²SCAN+U can choose the wrong magnetic order, or give one to a crystal that really has none."], "caution": "The crystal's structure or ground state is in some doubt; see the notes after the results.", "values": {"sites": {"K1": {"Vzz_1e21_V_per_m2": -0.084, "asymmetry": 0.0, "isotope": "39K", "quadrupole_coupling_size_MHz": 0.123, "highest_NQR_line_MHz": 0.061}, "K2": {"Vzz_1e21_V_per_m2": 0.045, "asymmetry": 0.0, "isotope": "39K", "quadrupole_coupling_size_MHz": 0.066, "highest_NQR_line_MHz": 0.033}, "Mg": {"Vzz_1e21_V_per_m2": 0.016, "asymmetry": 0.05, "Vzz_axis": "along c", "isotope": "25Mg", "quadrupole_coupling_size_MHz": 0.075, "highest_NQR_line_MHz": 0.022}, "Ni": {"Vzz_1e21_V_per_m2": 0.0}, "F1": {"Vzz_1e21_V_per_m2": 4.51, "asymmetry": 0.0}, "F2": {"Vzz_1e21_V_per_m2": 7.49, "asymmetry": 0.0}}}, "structure": {"cell": {"a": 5.643, "c": 6.913}, "sites": [["K", "1a", 0, 0, 0], ["K", "2d", "1/3", "2/3", 0.3365], ["Mg", "2d", "1/3", "2/3", 0.8361], ["Ni", "1b", 0, 0, 0.5], ["F", "3e", 0.5, 0, 0], ["F", "6i", 0.1679, 0.8321, 0.6685]], "relaxed_in": "r²SCAN+U (U = 2.4 eV on Ni)", "starting_structure": "a calculated one from the Alexandria database"}, "ground_state": {"method": "r²SCAN+U", "program": "dft", "energy_above_hull_meV_per_atom": 2, "magnetic_order": "antiferromagnetic", "kind_of_order_is_decided_in_this_method": false}, "notes_on_the_results": {"notes": ["At Ni, Vzz is under 0.005 in size, and is counted as zero.", "The remaining notes are on the crystal's structure and ground state.", "The magnetic order is undecided, since the lowest states are too close to rank with confidence.", "The gap depends on the order: in r²SCAN+U and on the same k-points, another state, with a net moment of 2.0 μB per formula unit, has a gap that is 0.06 eV narrower."]}, "run_times": {"this_property": ["r²SCAN+U single point with electric field gradients (30 atoms, 144 k-points, spin-polarised): 36 s on 16 vCPUs (Intel Xeon)."]}}